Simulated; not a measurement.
{"formula": "FeIn2TeSe3", "space_group": "P1", "property": "electric field gradients and quadrupole couplings", "method": {"name": "r²SCAN+rVV10", "program": "dft", "known_error": "In our tests on 74 crystals, none a known magnet or with a U, 83 quadrupole couplings lay typically 10% from the measured ones, but small ones can be far off, and in four salts with nearly degenerate d orbitals Fe's Mössbauer splittings were mostly 1.6 to 3 times too large."}, "notes": ["The gradients are for atoms at rest. Vzz is the tensor's principal value of largest size. A coupling is the size of eQVzz/h, for the isotope's tabulated quadrupole moment Q (Stone, IAEA, INDC(NDS)-0833, 2021). A site's number counts its element's sites in the structure's order.", "Spin–orbit coupling is left out, which can move the gradients at and beside In and Te. In our tests it moved some heavy elements' by next to nothing, and Bi's in Bi₂Se₃ by over half.", "The gradients are those of the magnetic state, whose order, uneven filling of the orbitals or slight distortion can give a site a gradient or an asymmetry that the structure's symmetry forbids. Where it makes a site's atoms differ, the largest is given. An NQR line leaves out the hyperfine field of that order, which would split it.", "The remaining notes are on the crystal's structure and ground state.", "Without a U, the gap in r²SCAN+rVV10 of a compound with moments on an open d shell can be several times too narrow.", "r²SCAN+rVV10 can choose the wrong magnetic order, or give one to a crystal that really has none."], "values": {"sites": {"Fe": {"Vzz_1e21_V_per_m2": 14.8, "asymmetry": 0.58}, "In1": {"Vzz_1e21_V_per_m2": -2.3, "asymmetry": 0.4, "Vzz_axis": "at 43° to its shortest bond (to Se)", "isotope": "115In", "quadrupole_coupling_size_MHz": 42.9, "highest_NQR_line_MHz": 7.05}, "In2": {"Vzz_1e21_V_per_m2": -1.56, "asymmetry": 0.66, "Vzz_axis": "at 41° to its shortest bond (to Se)", "isotope": "115In", "quadrupole_coupling_size_MHz": 29.2, "highest_NQR_line_MHz": 4.69}, "Te": {"Vzz_1e21_V_per_m2": -29.9, "asymmetry": 0.43}, "Se1": {"Vzz_1e21_V_per_m2": -19.3, "asymmetry": 0.45}, "Se2": {"Vzz_1e21_V_per_m2": -19.0, "asymmetry": 0.52}, "Se3": {"Vzz_1e21_V_per_m2": -18.2, "asymmetry": 0.48}}}, "structure": {"cell": {"a": 5.847, "b": 5.906, "c": 7.069, "alpha": 113.87, "beta": 113.42, "gamma": 90.78}, "sites": [["Fe", "1a", 0, 0, 0], ["In", "1a", 0.5098, 0.477, 0.9864], ["In", "1a", 0.7405, 0.2202, 0.4761], ["Te", "1a", 0.1338, 0.6439, 0.7159], ["Se", "1a", 0.3543, 0.3721, 0.2472], ["Se", "1a", 0.6225, 0.0757, 0.7346], ["Se", "1a", 0.9102, 0.8516, 0.2459]], "relaxed_in": "r²SCAN+rVV10", "starting_structure": "a calculated one from the Open Quantum Materials Database"}, "ground_state": {"method": "r²SCAN+rVV10", "program": "dft", "energy_above_hull_meV_per_atom": 36, "magnetic_order": "antiferromagnetic"}, "notes_on_the_results": {"notes": ["By Löwdin's projections, In1's p orbital along the axis of Vzz holds 0.57 electrons, and the two across it 0.53 each on average; In2's p orbital along the axis of Vzz holds 0.55 electrons, and the two across it 0.54 each on average. These counts move charge from anions to cations, so they compare only between sites with like neighbours, and to about 0.03 electron. In our tests an imbalance of under 0.2 electron followed the gradient poorly."]}, "run_times": {"this_property": ["r²SCAN+rVV10 single point with electric field gradients (14 atoms, 120 k-points, spin-polarised): 88 s on 16 vCPUs (AMD EPYC).", "r²SCAN+rVV10 single point (14 atoms, 120 k-points, spin-polarised): 1.8 min on 16 vCPUs (AMD EPYC).", "Together these used 52 vCPU-minutes."]}}